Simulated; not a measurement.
{"formula": "Ac2FePuO8", "space_group": "P-1", "property": "refractive index and optical absorption", "method": {"name": "r²SCAN+U by independent particles, moved to HSE06's gap, without excitons, local fields, phonons or spin–orbit coupling", "program": "dft", "known_error": "We have no test on magnets, and in our tests on 54 other crystals with direct gaps over 1.2 eV, it missed the refractive index measured below the gap by 3% on average."}, "notes": ["In a magnet one shift for all transitions is crude, and those within an ion's own shell, which colour many such crystals, are missing. With Pu, spin–orbit coupling could lower the edge by anything from almost nothing to about 1.2 eV, and no value from this spectrum is corrected for that. If p, d or f levels of Pu form a band edge, spin–orbit coupling mixes them, which can brighten a weak or forbidden transition, though not one that parity forbids. r²SCAN+U misplaces the f levels of Pu, so the transitions from or to them are unreliable.", "Spin–orbit coupling, which is left out, splits a partly filled f shell, and may change the gap and this spectrum markedly.", "The onsets share the error of HSE06's gap. We have no test on such magnets, and in our tests on four magnetic dioxides of actinides HSE06 missed the measured gap by 0.3 eV on average.", "Coordinates of k are in the reciprocal axes of the conventional cell.", "The remaining notes are on the crystal's structure and ground state.", "A partly filled 5f shell has several states in r²SCAN, and a calculation can end in one that is up to 0.1 eV per atom above the lowest, with another gap and another ranking of the magnetic orders.", "r²SCAN puts the filled 5f levels of plutonium too high and the empty ones too low, so the real gap may be much wider than r²SCAN's, as it was by 1.5 to 2 eV in our tests of three dioxides.", "With spin–orbit coupling a gap in r²SCAN+U is usually too narrow, so it needn't be nearer the real one than the gap without.", "r²SCAN+U can choose the wrong magnetic order, or give one to a crystal that really has none."], "caution": "The crystal's structure or ground state is in some doubt; see the notes after the results.", "structure": {"cell": {"a": 4.62, "b": 5.329, "c": 7.727, "alpha": 78.58, "beta": 83.61, "gamma": 79.76}, "sites": [["Fe", "1a", 0, 0, 0], ["Ac", "2i", 0.4432, 0.4185, 0.7724], ["Pu", "1b", 0, 0, 0.5], ["O", "2i", 0.0107, 0.16, 0.7588], ["O", "2i", 0.1118, 0.286, 0.3442], ["O", "2i", 0.3125, 0.7553, 0.9549], ["O", "2i", 0.3843, 0.7881, 0.4976]], "relaxed_in": "r²SCAN+U (U = 2.5 eV on Fe)", "starting_structure": "a calculated one from the Alexandria database"}, "values": {"refractive_index_at_long_wavelengths": 2.23, "electronic_permittivity": 4.97, "refractive_index_at_589_nm": 2.38, "refractive_index_at_589_nm_by_polarisation": {"at 40° from a": 2.15, "at 42° from c": 2.47, "at 52° from a": 2.51}, "birefringence_at_long_wavelengths": 0.289, "birefringence_at_589_nm": 0.35, "abbe_number": null, "onset_of_direct_absorption_at_1_per_μm_eV": 2.67, "onset_above_band_gap_eV": 0.56, "onset_of_direct_absorption_at_10_per_μm_eV": 2.89, "direct_absorption_at_589_nm_per_μm": 0, "efficiency_of_an_ideal_solar_cell_0.5_μm_thick_by_direct_absorption_percent": 7.8}, "ground_state": {"method": "r²SCAN+U", "program": "dft", "energy_above_hull_meV_per_atom": 132, "magnetic_order": "ferromagnetic", "kind_of_order_is_decided_in_this_method": false}, "notes_on_the_results": {"notes": ["Every transition is moved up by 1.10 eV, which makes the least direct gap 2.49 eV, as in HSE06. The band gap in HSE06 is 2.11 eV, and without a phonon or the flip of a spin nothing is absorbed between the two.", "The transition across r²SCAN+U's least direct gap, at the zone-boundary point k = (0.5, 0.5, 0.5), is forbidden or nearly so: its Kane energy 2|p|²/m is under 0.01 eV. The first transition at that point whose mean Kane energy is 1 eV or more lies 2.63 eV higher.", "The polarisations' onsets lie close together: their spread, from where one reaches 1 per μm to where all do, is 0.07 eV.", "Up to 9 eV, the mean ε₂, smoothed by 0.1 eV, has peaks of 3.0 at 3.8 eV, 4.0 at 7.3 eV and 3.8 at 8.7 eV.", "The mean index rises by 0.2040 from 656 to 486 nm, for an Abbe number of 6.8, which doesn't count, since the crystal absorbs at or near those wavelengths.", "Sunlight (AM1.5G) offers 12.3 mA/cm² above the band gap of 2.11 eV, of which a film 500 nm thick on a mirror, with no reflection at its front, absorbs 4.7 by direct transitions. With only the radiative loss of a perfect absorber with that gap, a film's efficiency would be 7.8%.", "The remaining notes are on the crystal's structure and ground state.", "The ground state's moments on plutonium are the spins alone, without the orbital moments that spin–orbit coupling brings. The real moments on plutonium, and their order, may be quite different, or they may vanish.", "The magnetic order is undecided, since the lowest states are too close to rank with confidence.", "The gap depends on the order: in r²SCAN+U and on the same k-points, another state, with opposed spins and no net moment, has a gap that is 0.10 eV wider."]}, "run_times": {"this_property": ["HSE06 single point with band energies, 2 runs (12 atoms, 60 k-points, bands at 7 k-points, spin-polarised): 5.6 to 8.6 min each on 32 vCPUs (Intel Xeon).", "PBEsol+U single point, 2 runs (12 atoms, 18 k-points, spin-polarised): 28 to 29 s each on 4 vCPUs (Intel Xeon).", "PBEsol+U search for the lowest filling of the orbitals (12 atoms, 18 k-points, spin-polarised, light settings): 21 s on 4 vCPUs (Intel Xeon).", "r²SCAN+U single point with independent-particle optics, 2 runs (12 atoms, 256 k-points, spin-polarised): 2.4 min (1 k-point for the optics, 58 empty bands) and 19 min (80 empty bands, k·p interpolation between the k-points) on 16 vCPUs (Intel Xeon).", "Together these used 13 vCPU-hours."]}}